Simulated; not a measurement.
{"formula": "BaGe2", "space_group": "I4_1/amd", "property": "relaxed structure and ground state", "method": {"name": "rev-vdW-DF2", "program": "VASP 6.6.1", "in_general": "The crystal is relaxed with density functional theory in VASP, a plane-wave PAW code, using rev-vdW-DF2, a nonlocal van der Waals functional, with spin. DFT starts from a learned potential's guess (PET-MAD or PET-OMat) where that lies near the starting structure, and from the starting structure too where the guess goes far. A few collinear magnetic orders are tried wherever a moment survives, and the relaxation keeps the starting symmetry unless such an order lowers it. All this is at 0 K, for perfectly ordered crystals, without zero-point energy, spin–orbit coupling or a Hubbard U. VASP gives the energies, forces and stresses, and our own optimiser moves the atoms and the cell, with the stress corrected for the finite cutoff."}, "values": {"volume_Å3_per_atom": 27.97, "density_g_per_cm3": 5.59, "formation_energy_eV_per_atom": -0.572, "band_gap_eV": 0.0, "magnetic_order": "none"}, "structure": {"origin_choice": 2, "cell": {"a": 4.764, "c": 14.791}, "sites": [["Ba", "4a", 0, 0.75, 0.125], ["Ge", "8e", 0, 0.25, 0.2916]], "relaxed_in": "rev-vdW-DF2", "starting_structure": "a measured one from the Crystallography Open Database", "before_relaxation": {"space_group": "I4_1/amd", "origin_choice": 2, "cell": {"a": 4.769, "c": 14.737}, "sites": [["Ba", "4a", 0, 0.75, 0.125], ["Ge", "8e", 0, 0.25, 0.2918]]}}, "measured": ["Measured at an unlisted temperature: a = 4.769 Å and c = 14.737 Å (Zeitschrift für Naturforschung B 35, 397, 1980; COD 7221343). That crystal was made under high pressure. The relaxed volume is 0.2% larger. In the measured cell, the relaxed fractional coordinates put every atom within 0.01 Å of its measured place."], "notes_on_the_results": {"notes": ["Relaxed BaGe₂: space group I4_1/amd, 6 atoms in the primitive cell, 27.97 Å³ per atom, 5.59 g/cm³", "Neighbours: Ba has 12 Ge (4 at 3.43 and 8 at 3.59 Å). Ge has 3 Ge (1 at 2.47 and 2 at 2.68 Å) and 6 Ba (2 at 3.43 and 4 at 3.59 Å).", "Formation energy: −0.572 eV per atom, from bcc Ba (space group Im-3m) and Ge (space group Fd-3m).", "Magnetism: no moments survive from a start with parallel spins.", "Band gap (rev-vdW-DF2): none, so it is a metal. The density of states at the Fermi level, averaged over about 0.1 eV, is 0.40 per eV per atom."]}, "run_times": {"this_calculation": ["VASP, rev-vdW-DF2 single point, 2 runs (6 atoms): 29 s (32 k-points, spin-polarised, light settings) and 50 s (288 k-points) on 16 vCPUs (Intel Xeon).", "The learned potential PET-OMat, finite-difference Hessian to precondition DFT's relaxation (6 atoms): 9 s on 4 vCPUs (Intel Xeon).", "VASP, rev-vdW-DF2 relaxation (6 atoms, 147 k-points, 4 steps): 2.5 min on 16 vCPUs (Intel Xeon).", "VASP, rev-vdW-DF2 single point with band energies (6 atoms, 256 k-points, bands at 87 k-points): 89 s on 16 vCPUs (Intel Xeon).", "Together these used 85 vCPU-minutes."]}}